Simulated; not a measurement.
{"formula": "CdO", "space_group": "Fm-3m", "property": "the optical frequencies, with the atoms that move in each", "method": {"name": "lattice dynamics at Γ, starting from the crystal as relaxed in PBE", "program": "our DFT code", "run_in": "PBE", "as_run": ["Our DFT code calculated the vibrations at Γ by perturbation theory in PBE, for the relaxed crystal."], "in_general": "The harmonic frequencies at the zone centre of the primitive cell are calculated in the ground state's own method and magnetic order, for a metal or an insulator. They leave out the longitudinal shift, anharmonicity and the rest of the zone, so they can't show that a crystal is stable. Against 15 or more crystals' measurements, r²SCAN's and HSE06's highest frequency was typically 2 or 3% off, more if soft. Our DFT code gives the force constants, or VASP the forces on displaced atoms, from which our own scripts take them. The scripts impose the crystal's symmetry and the acoustic sum rule, and find the modes."}, "notes": ["Our DFT code calculated the vibrations at Γ by perturbation theory in PBE, for the relaxed crystal."], "structure": {"cell": {"a": 4.768}, "sites": [["Cd", "4a", 0, 0, 0], ["O", "4b", 0.5, 0.5, 0.5]], "relaxed_in": "PBE", "starting_structure": "a measured one from the Crystallography Open Database"}, "values": {"lowest_optical_vibration_at_Γ_in_cm⁻¹": 228, "highest_vibration_at_Γ_without_the_longitudinal_shift_in_cm⁻¹": 228}, "notes_on_the_results": {"notes": ["Optical vibrations at Γ in cm⁻¹: 228 (×3). Its kinetic energy is 88% O and 12% Cd.", "Each element's frequency in cm⁻¹, if one of its atoms moved in every primitive cell, all in step, with the other atoms held, as a root mean square over sites and directions: Cd 80 and O 213. That leaves out the forces between an atom and its own copies, the nearest 3.4 Å away, so an atom that moved alone could be far faster. The root mean square of all the frequencies at Γ, with the three acoustic ones as zero, is 161 cm⁻¹."]}, "run_times": {"this_calculation": ["Our DFT code, PBE DFPT Γ-point phonons with their ground state (2 atoms, 19×19×19 k-mesh): 29 s on 4 vCPUs (AMD EPYC)."]}}